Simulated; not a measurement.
{"formula": "Zr2CoPTe", "space_group": "P6_3/mmc", "property": "magnetic moments under pressure", "method": {"name": "r²SCAN, from cells of slightly less and more volume with the shape and atoms relaxed, at 0 K", "program": "dft", "known_error": "In our tests of r²SCAN on three strongly magnetic metals, the net moment's fall with pressure was within 12% of the measured one in two of them, but three times too small in YFe₂, and in 29 crystals whose d ln m/d ln V was 1 or more, another meta-GGA found no magnetic order in half, and typically differed by a factor of two in the rest."}, "notes": ["The values leave out spin–orbit coupling.", "The remaining notes are on the crystal's structure and ground state.", "r²SCAN can give a metal moments that are too large, or that the real one lacks, and can choose the wrong order."], "caution": "Some of these results are doubtful; see the notes after them.", "structure": {"cell": {"a": 3.794, "c": 15.02}, "sites": [["Zr", "4f", "1/3", "2/3", 0.639], ["Co", "2b", 0, 0, 0.25], ["P", "2c", "1/3", "2/3", 0.25], ["Te", "2a", 0, 0, 0]], "relaxed_in": "r²SCAN", "starting_structure": "a calculated one, made by putting other elements into a structure from the Materials Project or the Crystallography Open Database and relaxing it with the learned potential PET-OMat"}, "values": {"log_moment_slope_with_log_volume": 0.92, "hydrostatic_bulk_modulus_GPa": 129}, "ground_state": {"method": "r²SCAN", "program": "dft", "energy_above_hull_meV_per_atom": 43, "magnetic_order": "antiferromagnetic"}, "notes_on_the_results": {"notes": ["With 2% less and more volume (steps of 0.02 in ln V), and the shape and atoms relaxed, in the same magnetic order, the pressure changes by +2.70 and −2.46 GPa, which is a bulk modulus of 129 GPa. Each 1% of volume changes a by 0.29% and c by 0.41%.", "The integral of the spin density's size, which is 0.22 μB per atom, changes by −1.86% when squeezed and by +1.84% when stretched, so d ln m/d ln V is 0.92.", "A small strain leads to a lower energy, so the structure may be unstable, and these results are for it with its symmetry kept."]}, "run_times": {"this_property": ["r²SCAN relaxation in a fixed cell, 5 runs (10 atoms, 676 k-points, spin-polarised): from 37 s (2 steps) to 69 s (3 steps) on 16 vCPUs (Intel Xeon), summing to 4.2 min."]}}